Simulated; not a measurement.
{"formula": "Ba3Sr2Pd", "space_group": "Immm", "property": "electric field gradients and quadrupole couplings", "method": {"name": "r²SCAN", "program": "our DFT code", "known_error": "In our tests on 74 crystals, none a known magnet or with a U, 83 quadrupole couplings lay typically 10% from the measured ones, but small ones can be far off, and in four salts with nearly degenerate d orbitals Fe's Mössbauer splittings were mostly 1.6 to 3 times too large."}, "notes": ["The gradients are for atoms at rest. Vzz is the tensor's principal value of largest size. A coupling is the size of eQVzz/h, for the isotope's tabulated quadrupole moment Q (Stone, IAEA, INDC(NDS)-0833, 2021). A site's number counts its element's sites in the structure's order.", "The gradient at Pd is what is left of large parts that cancel. In our repeats of gradients over 0.3 × 10²¹ V/m² that passed our other checks, our DFT code's and VASP's sizes differed by over a quarter at 3 of 36 sites of Pd and 12 of 55 of Pt.", "The gradients are those of the magnetic state, whose order, uneven filling of the orbitals or slight distortion can give a site a gradient or an asymmetry that the structure's symmetry forbids. Where it makes a site's atoms differ, the largest is given. An NQR line leaves out the hyperfine field of that order, which would split it."], "caution": "Some of these results are doubtful; see the notes after them.", "values": {"sites": {"Ba1": {"Vzz_1e21_V_per_m2": -8.92, "asymmetry": 0.61, "Vzz_axis": "along b (towards a neighbouring Pd)", "isotope": "137Ba", "quadrupole_coupling_size_MHz": 50.9, "highest_NQR_line_MHz": 27.0}, "Ba2": {"Vzz_1e21_V_per_m2": 2.77, "asymmetry": 0.19, "Vzz_axis": "along b", "isotope": "137Ba", "quadrupole_coupling_size_MHz": 15.8, "highest_NQR_line_MHz": 7.94}, "Sr": {"Vzz_1e21_V_per_m2": -1.3, "asymmetry": 0.04, "isotope": "87Sr", "quadrupole_coupling_size_MHz": 9.62, "highest_NQR_line_MHz": 1.6}, "Pd": {"Vzz_1e21_V_per_m2": -0.35, "asymmetry": 0.52, "isotope": "105Pd", "quadrupole_coupling_size_MHz": 5.52, "highest_NQR_line_MHz": 1.58}}}, "structure": {"cell": {"a": 4.505, "b": 6.347, "c": 22.497}, "sites": [["Ba", "2a", 0, 0, 0], ["Ba", "4i", 0, 0, 0.4015], ["Sr", "4i", 0, 0, 0.2036], ["Pd", "2d", 0.5, 0, 0.5]], "relaxed_in": "r²SCAN", "starting_structure": "a calculated one from the Alexandria database"}, "ground_state": {"method": "r²SCAN", "program": "our DFT code", "energy_above_hull_meV_per_atom": 34, "magnetic_order": "ferromagnetic", "kind_of_order_is_decided_in_this_method": false}, "notes_on_the_results": {"notes": ["At Sr and Pd, a coarser mesh of k-points may change the gradient by up to a quarter, or by 0.04 × 10²¹ V/m² where it is small.", "The remaining notes are on the crystal's structure and ground state.", "The magnetic order is undecided, since a rougher run with opposed spins, which are slight within the atomic spheres, ended near or below parallel spins and wasn't followed up. DFT often gives a metal weak moments that the real one lacks, so this one's may not be real."]}, "run_times": {"this_property": ["Our DFT code, r²SCAN single point with electric field gradients, 2 runs (6 atoms, spin-polarised): 63 s (560 k-points) and 3.4 min (1,280 k-points) on 16 vCPUs (AMD EPYC)."]}}